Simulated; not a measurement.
{"formula": "Ni3Mn2W(PO4)6", "space_group": "P1", "property": "effective masses", "method": {"name": "r²SCAN+U without spin–orbit coupling or phonons, as the bare bands' conductivity masses, averaged over each edge's carriers at 300 K", "program": "The DFT code and BoltzTraP2 26.3.1"}, "notes": ["A carrier's mass is the harmonic mean over directions.", "The distance to the next band is the least at one k-point, among the states within 0.1 eV of the edge.", "A density-of-states mass is that of one band with both spins which would hold as many carriers.", "The moments are held in their order, which a real crystal may have lost at 300 K. Another order, even of nearly the same energy, can halve or double a heavy mass.", "These masses can depend strongly on the U, and with the same U two codes differed by a quarter in one of our tests. Real carriers in such a crystal may hop as small polarons, which are left out.", "Coordinates of k are in the reciprocal axes of the conventional cell.", "The remaining notes are on the crystal's structure and ground state.", "In our tests on oxides, the gap in r²SCAN with a U missed measured ones by 0.5 eV on average, and was about as often too wide as too narrow.", "r²SCAN+U can choose the wrong magnetic order, or give one to a crystal that really has none.", "With a U, an order of the d orbitals can distort a crystal far more than it really does."], "caution": "Some of these results are doubtful; see the notes after them.", "structure": {"cell": {"a": 8.4, "b": 8.438, "c": 8.56, "alpha": 118.81, "beta": 91.17, "gamma": 118.85}, "sites": [["Ni", "1a", 0, 0, 0], ["Ni", "1a", 0.2219, 0.5798, 0.7877], ["Ni", "1a", 0.7209, 0.5786, 0.2893], ["Mn", "1a", 0.3571, 0.3052, 0.6644], ["Mn", "1a", 0.8566, 0.2879, 0.1409], ["W", "1a", 0.5055, 0.0022, 0.4991], ["P", "1a", 0.1081, 0.7882, 0.603], ["P", "1a", 0.3103, 0.4933, 0.1032], ["P", "1a", 0.41, 0.0798, 0.1753], ["P", "1a", 0.6184, 0.781, 0.6887], ["P", "1a", 0.8272, 0.4941, 0.8946], ["P", "1a", 0.9115, 0.0811, 0.387], ["O", "1a", 0.0701, 0.9277, 0.7645], ["O", "1a", 0.1026, 0.2571, 0.5456], ["O", "1a", 0.1123, 0.3433, 0.1059], ["O", "1a", 0.1743, 0.661, 0.627], ["O", "1a", 0.2533, 0.1137, 0.1603], ["O", "1a", 0.2738, 0.9592, 0.5673], ["O", "1a", 0.2966, 0.4645, 0.9121], ["O", "1a", 0.3706, 0.7332, 0.2645], ["O", "1a", 0.3732, 0.864, 0.0302], ["O", "1a", 0.4472, 0.1202, 0.3814], ["O", "1a", 0.455, 0.6113, 0.7099], ["O", "1a", 0.4635, 0.4676, 0.1523], ["O", "1a", 0.5361, 0.8823, 0.6209], ["O", "1a", 0.6129, 0.2586, 0.1971], ["O", "1a", 0.6181, 0.2934, 0.7326], ["O", "1a", 0.6846, 0.6708, 0.5378], ["O", "1a", 0.7436, 0.0933, 0.467], ["O", "1a", 0.7713, 0.9815, 0.8783], ["O", "1a", 0.8135, 0.4557, 0.0566], ["O", "1a", 0.8386, 0.6952, 0.9426], ["O", "1a", 0.8636, 0.8584, 0.3135], ["O", "1a", 0.8959, 0.1216, 0.2312], ["O", "1a", 0.9512, 0.6135, 0.4076], ["O", "1a", 0.9729, 0.4585, 0.8175]], "relaxed_in": "r²SCAN+U (U = 2.4 eV on Ni, 1.7 eV on Mn and 3 eV on W)", "starting_structure": "a calculated one from the Materials Project"}, "values": {"electron_mass_mₑ": 2.5, "electron_masses_by_direction_mₑ": {"at 22° from c": 1.2, "at 16° from [110]": 4.1, "at 30° from b": 6.9}, "electron_density_of_states_mass_mₑ": 3.3, "effective_density_of_conduction_states_at_300_K_per_cm3": 1.5e+20, "conduction_bottom_at": "near k = (0.11, −0.18, 0.51)", "distance_to_the_next_conduction_band_of_its_spin_eV": 0.24, "distance_to_the_conduction_bottom_of_the_other_spin_eV": 2.18, "hole_mass_mₑ": 4.3, "hole_masses_by_direction_mₑ": {"at 21° from the normal to the bc plane": 3.1, "at 19° from c": 4.1, "at 20° from the normal to the ac plane": 8.2}, "hole_density_of_states_mass_mₑ": 3.8, "effective_density_of_valence_states_at_300_K_per_cm3": 1.9e+20, "valence_top_at": "near k = (0.34, −0.19, 0.45)", "distance_to_the_next_valence_band_of_its_spin_eV": 0.03, "distance_to_the_valence_top_of_the_other_spin_eV": 0.24}, "ground_state": {"method": "r²SCAN+U", "program": "dft", "energy_above_hull_meV_per_atom": 110, "magnetic_order": "ferromagnetic"}, "notes_on_the_results": {"notes": ["HSE06 puts the conduction bottom near k = (0.32, −0.24, 0.37), so the electrons' masses may differ from these.", "HSE06 puts the valence top near k = (0.33, 0.11, −0.67), so the holes' masses may differ from these.", "The gap of these bands, 0.12 eV, is well under HSE06's, 0.57, but HSE06 can overstate the gaps of such compounds, so either may be the nearer.", "The real crystal may be a metal, without these band edges.", "The remaining notes are on the crystal's structure and ground state.", "The crystal's relaxation began in space group R3 with 36 atoms in the primitive cell, and didn't keep that symmetry.", "The ground state's band edges weren't searched for again with spin–orbit coupling, so its gap with that may be too wide."], "on_the_method": {"known_error": "We have no test on magnets or on bands as narrow as its holes', whose masses depend strongly on the functional and the U, and whose real carriers often hop as small polarons."}}, "run_times": {"this_property": ["r²SCAN+U single point with band energies, 8 runs (36 atoms, 5×5×5 k-mesh, spin-polarised): from 1.8 min (bands at 2 k-points) to 5.8 min (bands at 268 k-points) on 16 vCPUs (AMD EPYC), summing to 31 min.", "BoltzTraP2, band interpolation and Boltzmann transport (36 atoms, 11 bands, 583 irreducible k-points): 11 s on 4 vCPUs (AMD EPYC).", "Together these used 8.3 vCPU-hours."]}}